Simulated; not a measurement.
{"material": "amorphous SiO₂/largely crystalline HfO₂ with an oxide layer of 75% Be and 25% Tb", "family": "dipole layers between amorphous silica and largely crystalline hafnia", "design": {"dopant": "Be", "codopant": "Tb", "share": 25}, "added_cations_1e14_per_cm2": {"Be": 5.44, "Tb": 1.81}, "method": "Learned potentials made this structure. NEP89 quenched the two films, and PET-MAD relaxed them, and then, with every mass set to 25 u, melted the middle of the stack at 5000 K, held it at 3200 K for 4.5 ps, cooled it to 1400 K in 9 ps and then to 100 K, and relaxed it. r²SCAN in our DFT code at 500 eV (PAW, Γ point, dipole correction) then relaxed it for up to 12 steps, towards 0.12 eV/Å. Atoms tagged 0 stayed where the potentials put them, and those tagged 2 moved as one body. The undoped stacks' and crystalline oxides' values were calculated beforehand in our DFT code, with the same PAW files. A threshold shift is the vacuum step of a blank, which is the same stack with a layer of HfO₂, less this stack's. The learned potential is poor for open 4f shells, so it melted Y in place of Tb, and only the DFT relaxation tells the two apart. There Tb is trivalent, with its 4f electrons held in the core, so their levels are left out of the gap.", "check_against_measurements": "This method missed its check: for six elements, differences between mean shifts were 0.32 V off, where 0.25 was allowed and predicting no change gives 0.44. That supports a large change's direction, and not its size. The other quantities are unchecked. No measured shift was compared for Be. No measured shift was compared for Tb.", "limits": "There is no silicon channel, gate metal or fixed charge, and the layer was put at the interface by hand. The potentials have no explicit long-range electrostatics. PET-MAD's energies favour large dipoles more than r²SCAN's do, so it probably exaggerates differences between layers. The slab's free faces can set its gap. The melt's height is fixed by an assumed volume for each oxide, which the added thickness mostly repeats.", "note": "This is one small glass. Its step scatters from glass to glass by 0.6 to 1.2 V, depending on the layer, so only the mean of many is a prediction. A state's shares are as our DFT code divides it among the atoms, and another division would give other shares.", "caution": "Some of these results are doubtful; see the notes after them.", "zero_of_the_shifts": "The blank only adds HfO₂ to HfO₂, which should shift nothing, yet its vacuum step lies 0.26 ± 0.05 V from that of the stack with no layer, for an unknown cause. So the zero of these shifts is unsure by about that much, and those from the blank were mostly more negative than the measured ones. This layer's mean shift is negative from the blank and positive from the stack with no layer, so the calculation doesn't show which way it moves a threshold.", "threshold_shift_of_all_cells_V": {"mean": -0.131, "standard_error": 0.073, "cells": 128, "mean_from_the_stack_with_no_layer": 0.133}, "r2SCAN": {"vacuum_step_hafnia_less_silica_eV": -0.52, "slab_gap_eV": 3.916, "highest_filled_state_shares": {"Si": 0.01, "O": 0.91, "Hf": 0.01, "Be": 0.08, "Tb": 0.0}, "lowest_empty_state_shares": {"Si": 0.0, "O": 0.39, "Hf": 0.6, "Be": 0.0, "Tb": 0.0}, "threshold_shift_V": -1.106, "largest_force_left_eV_per_angstrom": 0.084, "dopants": {"Be": {"effective_coordination_number": 2.95, "oxygen_bond_angstrom": 1.55, "share_of_its_oxygens_on_Si": 0.5, "share_of_its_oxygens_on_Hf": 0.5}, "Tb": {"effective_coordination_number": 5.37, "oxygen_bond_angstrom": 2.27, "share_of_its_oxygens_on_Si": 0.2, "share_of_its_oxygens_on_Hf": 0.7}}, "Si_O_Si_bridges": 44, "oxygens_on_one_Si": 8, "O_O_bonds": 0}, "structure_from_the_learned_potentials": {"cell_angstrom": [10.5, 10.5, 28.0], "elements": "Si Si O O Si O O Si O Si Si Si O O O O Si Si O O O O Si O O O O O Si O Si O O O O O Si O Si O Si O O O O O O O O O Si O Si Si Si Si O Si O O O O O Si Si O O O O O O Si O O O O O O Hf O O O O O Hf O O Hf O Hf O O Hf O O O Hf Hf O Hf Hf O O Hf O O O O Hf Hf O Hf Hf Hf O O O O Hf O O O O O O O Hf O Hf Hf O O Hf O O O O Hf Hf Hf O Hf O O Be Tb Be O O O Be O Tb Be Be O O O O Be O", "tags": "10011110111001011101001010100101101010011100011111101000111000010011101011221221211222222111112112122221121222212121111222111111212221212121112211111111111111111", "positions_angstrom": [[6.294, 6.588, 11.222], [10.06, 7.42, 6.242], [2.42, 7.739, 7.38], [3.647, 8.27, 9.817], [8.853, 0.547, 11.596], [0.764, 3.271, 9.573], [6.636, 3.316, 10.357], [6.4, 3.985, 6.788], [5.197, 10.29, 10.164], [2.619, 2.838, 13.233], [8.719, 1.803, 14.268], [7.18, 6.887, 5.935], [9.618, 8.591, 7.293], [3.92, 9.613, 12.302], [2.889, 2.609, 8.304], [9.417, 9.565, 11.417], [0.84, 2.243, 10.848], [7.355, 4.476, 9.582], [6.654, 5.325, 5.845], [10.389, 5.736, 12.231], [2.307, 5.9, 5.584], [6.117, 7.909, 5.205], [3.848, 4.903, 11.482], [0.992, 3.598, 6.778], [4.045, 4.414, 9.951], [8.722, 7.001, 5.376], [1.538, 6.619, 14.093], [6.251, 1.048, 8.352], [8.091, 9.01, 7.658], [5.88, 8.116, 11.241], [3.432, 8.661, 8.23], [0.708, 9.28, 9.527], [3.06, 1.353, 13.668], [0.709, 1.144, 8.226], [7.815, 6.498, 12.036], [4.889, 4.062, 7.358], [9.227, 6.002, 11.153], [2.571, 5.163, 8.059], [4.986, 8.916, 5.83], [1.044, 8.033, 11.875], [1.543, 0.101, 9.134], [8.203, 5.912, 14.713], [0.806, 8.001, 5.338], [0.138, 6.085, 7.002], [6.625, 2.439, 6.207], [8.905, 9.558, 16.607], [5.164, 5.732, 11.962], [9.648, 7.269, 10.244], [9.836, 1.694, 11.092], [8.833, 4.746, 10.257], [1.31, 6.549, 12.502], [2.778, 10.134, 8.223], [10.495, 8.558, 10.76], [1.266, 2.675, 8.113], [3.678, 4.028, 8.424], [6.469, 0.862, 6.727], [2.531, 5.838, 11.711], [4.549, 9.049, 10.981], [8.07, 3.279, 14.12], [7.447, 4.266, 7.987], [7.717, 10.283, 6.671], [4.834, 8.659, 7.436], [3.55, 8.438, 5.143], [6.633, 0.11, 9.583], [1.484, 5.181, 6.833], [7.299, 7.582, 7.421], [1.808, 0.958, 10.497], [7.698, 9.463, 9.155], [7.44, 0.875, 10.792], [5.354, 0.035, 5.802], [6.629, 5.943, 9.796], [2.321, 7.546, 5.765], [3.47, 9.656, 17.58], [9.312, 2.734, 17.399], [3.667, 4.314, 22.806], [6.112, 7.808, 22.854], [1.118, 5.981, 17.62], [6.432, 6.056, 21.041], [7.548, 0.809, 21.321], [4.85, 10.417, 14.771], [3.711, 6.053, 20.845], [8.471, 0.67, 13.137], [6.888, 3.44, 16.897], [8.965, 9.556, 20.844], [7.549, 4.308, 21.327], [8.919, 7.809, 22.802], [3.666, 0.809, 22.796], [2.3, 7.806, 21.323], [6.107, 0.804, 22.846], [3.29, 6.045, 18.605], [5.589, 4.157, 14.519], [5.026, 1.106, 18.966], [8.537, 9.471, 18.523], [8.727, 5.805, 17.475], [8.913, 0.811, 22.798], [2.132, 3.675, 14.565], [4.938, 9.59, 18.829], [10.213, 6.056, 22.43], [10.498, 4.298, 15.614], [2.3, 4.308, 21.328], [4.965, 9.554, 22.425], [6.43, 2.559, 21.039], [1.185, 9.557, 21.043], [7.762, 2.607, 18.517], [7.564, 4.428, 19.305], [6.111, 4.304, 22.857], [6.993, 7.911, 14.394], [8.959, 2.562, 20.845], [4.962, 6.055, 22.433], [2.297, 0.808, 21.326], [3.71, 2.564, 20.847], [8.54, 4.385, 15.956], [7.552, 7.806, 21.327], [3.52, 2.391, 18.766], [1.181, 6.056, 21.036], [2.29, 0.866, 19.195], [4.97, 7.379, 18.797], [8.114, 1.145, 15.602], [10.144, 0.826, 16.592], [8.917, 4.314, 22.803], [3.713, 9.554, 20.841], [1.18, 2.557, 21.036], [1.187, 9.921, 16.474], [7.752, 7.644, 19.236], [1.35, 2.003, 16.483], [10.282, 8.213, 18.679], [5.043, 4.237, 16.331], [2.327, 7.793, 19.239], [10.212, 9.556, 22.432], [6.545, 6.112, 18.498], [0.862, 7.804, 22.853], [0.856, 0.808, 22.855], [4.962, 2.557, 22.432], [4.98, 4.743, 18.487], [0.86, 4.304, 22.853], [6.498, 9.456, 17.624], [3.669, 7.807, 22.795], [1.47, 9.556, 18.414], [10.211, 2.557, 22.43], [10.027, 6.334, 18.817], [2.514, 4.242, 19.228], [1.623, 5.456, 15.676], [6.436, 9.555, 21.033], [8.959, 6.059, 20.845], [6.433, 3.202, 13.718], [3.057, 0.645, 15.893], [0.821, 2.892, 15.315], [10.25, 0.246, 18.518], [7.698, 0.738, 19.217], [1.343, 2.894, 12.209], [7.02, 6.721, 15.387], [3.434, 5.578, 16.526], [6.83, 9.826, 15.487], [4.196, 0.194, 13.39], [6.558, 2.248, 11.401], [6.126, 2.101, 12.775], [3.766, 3.624, 12.432], [4.022, 2.55, 16.813], [10.307, 1.865, 14.576], [7.837, 6.899, 13.604], [6.246, 6.108, 16.522]]}, "structure_after_r2SCAN": {"cell_angstrom": [10.5, 10.5, 28.0], "elements": "Si Si O O Si O O Si O Si Si Si O O O O Si Si O O O O Si O O O O O Si O Si O O O O O Si O Si O Si O O O O O O O O O Si O Si Si Si Si O Si O O O O O Si Si O O O O O O Si O O O O O O Hf O O O O O Hf O O Hf O Hf O O Hf O O O Hf Hf O Hf Hf O O Hf O O O O Hf Hf O Hf Hf Hf O O O O Hf O O O O O O O Hf O Hf Hf O O Hf O O O O Hf Hf Hf O Hf O O Be Tb Be O O O Be O Tb Be Be O O O O Be O", "tags": "10011110111001011101001010100101101010011100011111101000111000010011101011221221211222222111112112122221121222212121111222111111212221212121112211111111111111111", "positions_angstrom": [[6.257, 6.495, 11.285], [10.06, 7.42, 6.242], [2.42, 7.739, 7.38], [3.638, 8.215, 9.795], [8.83, 0.516, 11.562], [0.77, 3.262, 9.581], [6.617, 3.268, 10.329], [6.4, 3.985, 6.788], [5.201, 10.188, 10.136], [2.522, 2.72, 13.281], [8.612, 1.6, 14.331], [7.18, 6.887, 5.935], [9.618, 8.591, 7.293], [3.854, 9.554, 12.263], [2.889, 2.609, 8.304], [9.431, 9.549, 11.394], [0.8, 2.214, 10.845], [7.339, 4.447, 9.59], [6.654, 5.325, 5.845], [10.356, 5.658, 12.252], [2.307, 5.9, 5.584], [6.117, 7.909, 5.205], [3.798, 4.816, 11.521], [0.992, 3.598, 6.778], [4.015, 4.378, 9.97], [8.722, 7.001, 5.376], [1.48, 6.453, 14.153], [6.251, 1.048, 8.352], [8.091, 9.01, 7.658], [5.826, 8.02, 11.298], [3.432, 8.661, 8.23], [0.739, 9.231, 9.554], [2.972, 1.232, 13.696], [0.709, 1.144, 8.226], [7.783, 6.399, 12.096], [4.889, 4.062, 7.358], [9.197, 5.957, 11.185], [2.571, 5.163, 8.059], [4.986, 8.916, 5.83], [1.01, 7.958, 11.932], [1.529, 0.081, 9.137], [8.093, 5.655, 14.798], [0.806, 8.001, 5.338], [0.138, 6.085, 7.002], [6.625, 2.439, 6.207], [8.785, 9.297, 16.717], [5.142, 5.605, 12.011], [9.616, 7.235, 10.286], [9.786, 1.666, 11.016], [8.814, 4.713, 10.264], [1.274, 6.463, 12.555], [2.778, 10.134, 8.223], [10.501, 8.509, 10.788], [1.266, 2.675, 8.113], [3.678, 4.028, 8.424], [6.469, 0.862, 6.727], [2.503, 5.79, 11.736], [4.527, 8.974, 10.975], [7.926, 3.061, 14.27], [7.447, 4.266, 7.987], [7.717, 10.283, 6.671], [4.834, 8.659, 7.436], [3.55, 8.438, 5.143], [6.618, 0.082, 9.572], [1.484, 5.181, 6.833], [7.299, 7.582, 7.421], [1.784, 0.942, 10.496], [7.7, 9.452, 9.151], [7.409, 0.842, 10.779], [5.354, 0.035, 5.802], [6.596, 5.901, 9.834], [2.321, 7.546, 5.765], [3.375, 9.414, 17.65], [9.127, 2.427, 17.483], [3.576, 4.04, 22.912], [6.021, 7.534, 22.96], [1.014, 5.772, 17.706], [6.341, 5.782, 21.148], [7.458, 0.534, 21.427], [4.726, 10.213, 14.788], [3.62, 5.779, 20.951], [8.426, 0.601, 13.089], [6.75, 3.187, 16.99], [8.874, 9.282, 20.951], [7.458, 4.033, 21.434], [8.828, 7.534, 22.908], [3.574, 0.535, 22.903], [2.209, 7.531, 21.429], [6.016, 0.53, 22.952], [3.176, 5.789, 18.701], [5.442, 3.938, 14.61], [4.942, 0.86, 19.06], [8.429, 9.206, 18.63], [8.635, 5.532, 17.608], [8.822, 0.536, 22.904], [2.014, 3.498, 14.641], [4.804, 9.322, 18.94], [10.122, 5.782, 22.536], [10.396, 4.085, 15.762], [2.209, 4.033, 21.434], [4.874, 9.28, 22.531], [6.34, 2.284, 21.145], [1.094, 9.283, 21.149], [7.583, 2.326, 18.624], [7.444, 4.147, 19.407], [6.02, 4.029, 22.963], [6.856, 7.64, 14.469], [8.868, 2.287, 20.951], [4.871, 5.781, 22.539], [2.206, 0.534, 21.432], [3.619, 2.29, 20.953], [8.428, 4.141, 16.096], [7.461, 7.532, 21.433], [3.417, 2.135, 18.874], [1.09, 5.782, 21.142], [2.2, 0.597, 19.295], [4.86, 7.115, 18.896], [7.998, 0.83, 15.597], [10.022, 0.575, 16.676], [8.826, 4.04, 22.909], [3.622, 9.28, 20.947], [1.089, 2.283, 21.142], [1.072, 9.675, 16.56], [7.664, 7.365, 19.337], [1.225, 1.77, 16.56], [10.181, 7.966, 18.785], [4.909, 3.982, 16.426], [2.23, 7.543, 19.339], [10.121, 9.282, 22.538], [6.441, 5.845, 18.605], [0.771, 7.53, 22.959], [0.765, 0.534, 22.961], [4.871, 2.283, 22.538], [4.861, 4.484, 18.574], [0.769, 4.03, 22.959], [6.376, 9.182, 17.752], [3.578, 7.533, 22.902], [1.359, 9.306, 18.501], [10.12, 2.283, 22.536], [9.94, 6.091, 18.939], [2.406, 3.979, 19.33], [1.506, 5.264, 15.744], [6.345, 9.281, 21.14], [8.868, 5.784, 20.951], [6.328, 3.037, 13.796], [2.94, 0.414, 15.961], [0.702, 2.691, 15.419], [10.152, -0.006, 18.598], [7.604, 0.466, 19.324], [1.242, 2.804, 12.257], [6.867, 6.424, 15.434], [3.304, 5.319, 16.613], [6.67, 9.542, 15.602], [4.073, 0.057, 13.424], [6.52, 2.217, 11.389], [6.042, 2.047, 12.735], [3.645, 3.537, 12.464], [3.904, 2.285, 16.912], [10.19, 1.688, 14.667], [7.766, 6.668, 13.709], [6.148, 5.847, 16.621]]}, "notes_on_the_results": {"known_limit": "Where our DFT code holds a lanthanide's 4f shell in the core, it uses pslibrary's PAW files with an added f projector. That projector was set by agreement with VASP, so a repeat in VASP isn't wholly independent. "}, "run_times": ["melt and quench of 2 cells with the learned potential PET-MAD, 64 runs (161 atoms): 2,638 to 6,477 s each on 4 vCPUs (AMD EPYC, Intel Xeon).", "r²SCAN relaxation in our DFT code, 128 runs (161 atoms): 132 to 972 s each on 16 vCPUs (AMD EPYC, Intel Xeon).", "HSE06 single point in our DFT code, 4 runs (161 atoms): 801 to 875 s each on 16 vCPUs (AMD EPYC, Intel Xeon)."]}